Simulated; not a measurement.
{"formula": "SrS", "space_group": "Fm-3m", "property": "the optical frequencies, with the atoms that move in each", "method": {"name": "lattice dynamics at Γ, starting from the crystal as relaxed in revPBE", "program": "our DFT code", "run_in": "revPBE", "as_run": ["Our DFT code calculated the vibrations at Γ by perturbation theory in revPBE, for the relaxed crystal."], "in_general": "The harmonic frequencies at the zone centre of the primitive cell are calculated in the ground state's own method and magnetic order, for a metal or an insulator. They leave out the longitudinal shift, anharmonicity and the rest of the zone, so they can't show that a crystal is stable. Against 15 or more crystals' measurements, r²SCAN's and HSE06's highest frequency was typically 2 or 3% off, more if soft. Our DFT code gives the force constants, or VASP the forces on displaced atoms, from which our own scripts take them. The scripts impose the crystal's symmetry and the acoustic sum rule, and find the modes."}, "notes": ["Our DFT code calculated the vibrations at Γ by perturbation theory in revPBE, for the relaxed crystal."], "values": {"lowest_optical_vibration_at_Γ_in_cm⁻¹": 162, "highest_vibration_at_Γ_without_the_longitudinal_shift_in_cm⁻¹": 162}, "structure": {"cell": {"a": 6.117}, "sites": [["Sr", "4a", 0, 0, 0], ["S", "4b", 0.5, 0.5, 0.5]], "relaxed_in": "revPBE", "starting_structure": "a measured one from the Crystallography Open Database"}, "notes_on_the_results": {"notes": ["Optical vibrations at Γ in cm⁻¹: 162 (×3). Its kinetic energy is 73% S and 27% Sr. In a polar crystal these are the transverse frequencies.", "Each element's frequency in cm⁻¹, if one of its atoms moved in every primitive cell, all in step, with the other atoms held, as a root mean square over sites and directions: Sr 84 and S 139. The root mean square of all the frequencies at Γ, with the three acoustic ones as zero, is 115 cm⁻¹."]}, "run_times": {"this_calculation": ["Our DFT code, revPBE DFPT Γ-point phonons with their ground state (2 atoms, 6×6×6 k-mesh): 2 s on 4 vCPUs (Intel Xeon)."]}}